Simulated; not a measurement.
{"material": "amorphous Si₉₀Y₁₀ oxynitride with 63% N", "nominal_atomic_percent": {"N": 37.63, "O": 22.1, "Si": 36.25, "Y": 4.03}, "how_its_cells_were_made": "The learned potential PET-MAD-S 1.6 cooled 6 melts of about 101 atoms (starting temperature 3500 to 4200 K) at 77 to 93 K/ps, with its pressure corrected to DFT's, to 45% of their starting temperature, and then to 300 K in a few ps. VASP, in r²SCAN+rVV10 without spin, then relaxed each glass's atoms and volume at 0 K. Springs kept the hot anions from pairing. So fast a quench leaves more disorder than a real glass has, and the composition may really crystallise or unmix.", "cells": 6, "density": {"method": "The volume that VASP's r²SCAN+rVV10 gave after the learned potential's quench.", "known_error": "It was 4% from the measured density (root mean square) in 45 oxide glasses and dense films.", "g_per_cm3": 3.04}, "thermal_conductivity": {"method": "Calculated by the harmonic theory of Allen and Feldman, in r²SCAN+rVV10 without spin, by our plane-wave PAW DFT code. That relaxed each cell's atoms again at its volume, to 0.003 eV/Å, and found its force constants by perturbation theory, at 500 eV and Γ. They were interpolated to 4×4×4 wavevectors, with the long-ranged forces of the Born charges. A mode's diffusivity sums its couplings to the others by the heat flux, and we gave that sum's delta function a Gaussian's standard deviation of 1.6 to 1.7 meV, which is four spacings of the lower half of the modes. The modes have Bose–Einstein statistics, and the structure is frozen at every temperature. Anharmonicity, the long free paths of sound waves, any electrons' heat and a film's interfaces are left out.", "known_error": "It usually reads low, and it failed its check on films. For about 55 bulk oxide glasses at room temperature, it gave a median 0.8 of the measured value, and 0.65 to 1.1 for eight in ten. About a quarter of those were measured as diffusivities, which we multiplied by our own heat capacities. For 19 oxide and nitride films the median was 0.8 too, but that range was 0.5 to 1.6, and it predicted the changes between one laboratory's films no better than assuming none. In–Zn and In–Ga–Zn oxides read 0.45 to 0.75, and no oxide of Hf or Zr could be checked. Other temperatures are nearly unchecked, and the cold values can be much lower still, as Si₃N₄'s was at 100 K.", "numerical_tests": "In tests on three to fourteen oxide cells each, other k-points, a higher cutoff or HSE06 moved the value at 300 K by under 2%. Twice the atoms moved Al₂O₃'s by 2%, and SiO₂'s by −1 ± 8%. VASP's force constants, with our own sum, agreed within 3% in two cells.", "at_300_k_w_per_m_k": 1.04, "its_standard_error_over_the_cells": 0.04, "by_cell_at_300_k_w_per_m_k": {"1": 0.925, "2": 1.13, "3": 1.09, "4": 1.12, "5": 1.04, "6": 0.952}, "thermal_diffusivity_at_300_k_mm2_per_s": 0.534, "by_temperature_w_per_m_k": {"100 K": 0.41, "150 K": 0.638, "200 K": 0.811, "250 K": 0.942, "300 K": 1.04, "400 K": 1.18, "500 K": 1.26, "600 K": 1.32}}, "minimum_thermal_conductivity": {"method": "Cahill and Pohl's formula, for comparison, with the speeds of sound from Voigt's averages of VASP's r²SCAN+rVV10 elastic constants. For those a learned potential proposed how the ions follow a strain.", "known_error": "For about 75 oxides and nitrides, the value at 300 K was a median 1.0 times the measured one, and 0.7 to 1.6 for eight in ten. Such cells' Young's moduli average about a fifth under the measured ones, so the speeds are probably a tenth low.", "longitudinal_and_transverse_speeds_km_per_s": [7.96, 4.57], "at_300_k_w_per_m_k": 1.4, "at_high_temperature_w_per_m_k": 1.8}, "thermodynamics": {"method": "Our harmonic sums over the same r²SCAN+rVV10 modes of our DFT code, at constant volume.", "known_error": "They weren't checked against measurements. They leave out anharmonicity, expansion, the glass transition and the configurational entropy.", "heat_capacity_j_per_g_k": {"100 K": 0.187, "150 K": 0.323, "200 K": 0.446, "250 K": 0.553, "300 K": 0.642, "400 K": 0.777, "500 K": 0.867, "600 K": 0.927}, "vibrational_entropy_at_300_k_j_per_k_and_mole_of_atoms": 12.0, "zero_point_energy_mev_per_atom": 105.0}, "vibrations": {"method": "Our sums over the same harmonic r²SCAN+rVV10 modes and Allen–Feldman diffusivities of our DFT code, with the cells pooled. A participation ratio is 1 where all atoms share a mode's energy equally.", "known_error": "They weren't checked against measurements. In four cells of various glasses, VASP's wavenumbers agreed within about 5 cm⁻¹ (root mean square). So small a cell describes the lowest band poorly, and overstates a localised mode's participation ratio.", "columns": ["per cent of the modes", "their mean diffusivity in mm²/s", "per cent of the conductivity at 300 K", "their mean participation ratio at Γ", "per cent of the infrared intensity at Γ, by the Born charges of every cell"], "by_wavenumber_per_cm": {"0 to 100": [2.7, 1.133, 9.7, 0.12, 0.2], "100 to 200": [9.8, 0.712, 21.6, 0.33, 1.1], "200 to 300": [11.8, 0.643, 21.7, 0.47, 1.6], "300 to 400": [13.0, 0.568, 19.1, 0.48, 3.4], "400 to 500": [11.9, 0.465, 12.4, 0.46, 7.0], "500 to 600": [7.9, 0.371, 5.6, 0.4, 5.7], "600 to 700": [7.5, 0.308, 3.5, 0.34, 6.5], "700 to 800": [8.1, 0.222, 2.2, 0.28, 12.5], "800 to 900": [8.3, 0.214, 1.7, 0.23, 21.2], "900 to 1000": [7.3, 0.213, 1.1, 0.19, 20.8], "1000 to 1100": [6.6, 0.278, 1.0, 0.19, 13.0], "1100 to 1200": [3.9, 0.233, 0.4, 0.11, 5.4], "1200 to 1300": [1.1, 0.075, 0.0, 0.03, 1.4], "1300 to 1400": [0.1, 0.014, 0.0, 0.02, 0.2]}}, "dielectric_response": {"method": "Perturbation theory in r²SCAN+rVV10 by our DFT code, on a shifted 2×2×2 mesh, with the ions' part from the harmonic modes at Γ. One soft mode can dominate that part in a cell, so these are medians over every cell.", "known_error": "These weren't themselves checked against measurements. In 356 oxide cells both constants were a median 2% above those of a method in VASP, whose static constant erred by about 25% against measured oxides. That one was 1.6 to 1.8 times too high for five of nine films with much La or Zr, and only 0.4 to 0.6 of the four highest measured constants, those of Nb₂O₅, SrTa₂O₆, LaLuO₃ and a bismuth borate.", "electronic_dielectric_constant": 3.52, "static_dielectric_constant": 7.85, "mean_born_charges_e": {"N": -2.33, "O": -1.97, "Si": 3.22, "Y": 3.66}}, "run_times": ["r²SCAN+rVV10 relaxation, perturbation theory with a field and Allen–Feldman sums in our DFT code, 6 runs (99 to 102 atoms): 340 to 428 s each on 16 vCPUs (AMD EPYC)."]}